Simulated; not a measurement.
{"title": "HCl turning SH into H₂S, on zinc-blende ZnS(110), with one H₂S for each top Zn, a third of them split into SH and H", "sort": "an anion's removal by an acid", "process": "chemical etching, by neutral molecules or atoms in a vacuum, with no ions, light or solvent", "equation": "*Zn + *SH + HCl(g) → *Zn–Cl + H₂S(g)", "notation": "A star marks an atom that is bound to the rest of the solid, a dot a dangling bond, and (g) one molecule or atom in the gas.", "surface": "zinc-blende ZnS(110), with one H₂S for each top Zn, a third of them split into SH and H.", "molecules": ["HCl, hydrogen chloride"], "series": [{"series": "A molecule parts over two of the surface's atoms (the proton's relay: none; the surface: zinc-blende ZnS(110), with one H₂S for each top Zn, a third of them split into SH and H; the atoms to which its halves are drawn: Zn and SH)", "what_changes": "the etchant", "here": "HCl"}, {"series": "A molecule parts over two of the surface's atoms (the etchant: HCl; the surface: zinc-blende ZnS(110), with one H₂S for each top Zn, a third of them split into SH and H; the atoms to which its halves are drawn: Zn and SH)", "what_changes": "the proton's relay", "here": "none"}], "method": {"slab": "The slab was cut from the bulk crystal, with 5 atomic layers and a bare, relaxed back. The lowest 2 are held. The top's arrangement is the lowest in DFT of several that annealing with the learned potential PET-MAD-S proposed. For this record DFT relaxed all but the 24 held atoms of the slab's 78 (Zn₃₀H₁₂S₃₆), in a periodic cell of 11.39 by 10.74 Å at 90° (1.22 nm²) that is 25 Å high.", "dft": "Plane-wave PAW DFT, with a cutoff of 510 eV (around which the plane waves fade out), a 2×2 mesh of k-points shifted from Γ by 0.5 and 0.5 of a step, Gaussian smearing of 0.01 eV and a dipole correction. Each gas is one molecule in a box, at the same cutoff. Structures were converged on r²SCAN+rVV10's own forces, to 0.03 eV/Å unless a doubt says otherwise, by our optimiser, in which a learned potential only chooses the next point. Each energy is then a single point with a search for lower electronic states, magnetic ones included. The values in HSE06-D3(BJ), rev-vdW-DF2, RPBE and ωB97M-V are such single points on r²SCAN+rVV10's structures, and not those methods' own minima or saddles. RPBE has no dispersion term, so can put a state that dispersion binds, as it does a large adsorbed molecule, far too high.", "search": "Paths were searched with the potential PET-MAD (PET-MAD-S 1.6, learned from r²SCAN without spin), with D3(BJ) added. From 8 choices of reacting atoms it relaxed 100 poses with the bonds half made, tried to climb from 10 of them to saddles, and drove the bonds from 10 other starts, and found 7 paths, repeats included. The choices were of these sorts: over two bonded atoms; over two atoms that aren't bonded. 2 of the lowest paths were then tried in DFT. The record gives one that runs downhill from the gas if there is one, and otherwise the lowest, preferring those without side reactions. Each saddle has a negative curvature in DFT, and was followed down on both sides. A lower path, or another reaction altogether, may exist. Any barrier between the gas and the path's start wasn't searched for in DFT. Beside those counts, a second search from 28 new starts, with another learned potential, offered DFT two further paths. The lowest product was also sought by a second search, from new starts.", "zero_point_terms": "They are harmonic, from the vibrations of 16 atoms at and around the reacting bonds, with all the others held.", "warnings": "The optimiser's points go through the program's interface for dynamics, which can warn of a trajectory's energy whenever the search jumps to an unrelated structure. A real change of electronic state at a given structure shows against its single point, and is then listed as a doubt."}, "known_errors": ["This sort of step hasn't been checked against measurements. Where 17 saddles from the same search were set against experiments, mostly for small molecules on silicon and metals, r²SCAN+rVV10's energy from the gas was off by 0.38 eV on average (70% of their mean size), and too low in 16.", "In a random 44 steps with a whole barrier, a harder search from another seed moved that by a mean 0.04 eV (3%), and lowered no highest saddle by over 0.05 eV, but in two it found only a barrier 0.3 or 0.5 eV (5 or 48%) higher. Of eight with a partial or stray path, it lowered one by 1.05 eV (75% of those barriers' mean). Of 11 with no barrier, it gave a saddle in one. ", "Energies are electronic ones, extrapolated to no smearing, with no zero-point, thermal or entropy terms and no spin–orbit coupling. They hold for this slab and coverage, and the slab's size wasn't varied for this case."], "doubts": ["Some of these results are doubtful; see the notes after them."], "reacting_bonds": {"mechanism_searched": "The molecule's Cl goes to Zn. Its H goes to SH, which leaves as H₂S.", "site_and_mechanism": "over two atoms that aren't bonded", "bonds_to_form": ["Zn49–Cl79", "S63–H80"], "bonds_to_break": ["Cl79–H80"], "bonds_free_to_break_or_stay": ["S63–Zn50"]}, "outcome": "Two saddles were found on the path. The path's end is barely a minimum, and would hardly last. Once what leaves is taken away, Cl79 moves by 2.8 Å and bonds to Zn50. No path with both motions was calculated, and one may rise higher.", "values": [{"quantity": "barrier", "definition": "The energy of saddle 2 less that of the path's start. It's the path's largest rise from a minimum to a later saddle.", "eV": {"r²SCAN+rVV10": 0.43, "HSE06-D3(BJ)": 0.47, "rev-vdW-DF2": 0.41, "RPBE": 0.59, "ωB97M-V": 0.48}, "agreement": "The slab's 4 methods with dispersion span 0.07 eV, or 16% of r²SCAN+rVV10's value.", "zero_point_term_to_add_eV": {"r²SCAN+rVV10": 0.01}}, {"quantity": "saddle's energy from the gas", "definition": "The energy of saddle 2 less that of the reactants apart. It's negative where the saddle lies below the gas's level.", "eV": {"r²SCAN+rVV10": 0.06, "HSE06-D3(BJ)": 0.1, "rev-vdW-DF2": 0.08, "RPBE": 0.59, "ωB97M-V": 0.14}, "agreement": "The slab's 4 methods with dispersion agree on the sign, and span 0.08 eV. RPBE, without dispersion, has the same sign as r²SCAN+rVV10.", "zero_point_term_to_add_eV": {"r²SCAN+rVV10": 0.05}}, {"quantity": "reverse barrier", "definition": "The energy of saddle 1 less that of intermediate 1. It's the largest such rise on the way back from the path's end. Each method takes its own largest such value, among the sound states that it calculated, so in RPBE and ωB97M-V it's from the path's end to saddle 2.", "eV": {"r²SCAN+rVV10": 0.03, "HSE06-D3(BJ)": 0.04, "rev-vdW-DF2": 0.04, "RPBE": 0.06, "ωB97M-V": 0.05}, "agreement": "The slab's 4 methods with dispersion span 0.02 eV.", "zero_point_term_to_add_eV": {"r²SCAN+rVV10": -0.04}}, {"quantity": "adsorption energy", "definition": "The energy of the path's start less that of the reactants apart. It's negative where the gas binds, before it reacts. Only places near the reacting sites were searched.", "eV": {"rev-vdW-DF2": -0.33, "RPBE": 0.0, "ωB97M-V": -0.34}, "zero_point_term_to_add_eV": {"r²SCAN+rVV10": 0.04}}, {"quantity": "reaction energy", "definition": "The energy of the products apart less that of the reactants apart. It's negative where the step releases energy. The surface after was relaxed from this path's end, and may not be in its lowest form.", "eV": {"r²SCAN+rVV10": -0.4, "HSE06-D3(BJ)": -0.33, "rev-vdW-DF2": -0.36, "RPBE": -0.46, "ωB97M-V": -0.43}, "agreement": "The slab's 4 methods with dispersion agree on the sign, and span 0.10 eV, or 25% of r²SCAN+rVV10's value. RPBE, without dispersion, has the same sign as r²SCAN+rVV10.", "zero_point_term_to_add_eV": {"r²SCAN+rVV10": 0.0}}, {"quantity": "reaction energy to the lowest product found", "definition": "The same equation's energy, to the lowest product of a separate search over sites and conformers, which a learned potential proposed and DFT relaxed. No path to that product was calculated. This case's series take this value. Its route or site: over two bonded atoms. In it Zn49 is bonded to Cl79, S56, S43 and S60; Cl79 is bonded to Zn49.", "eV": {"r²SCAN+rVV10": -0.41, "HSE06-D3(BJ)": -0.35, "RPBE": -0.44, "ωB97M-V": -0.45}}, {"quantity": "reaction energy before anything leaves", "definition": "The energy of the path's end less that of the reactants apart.", "eV": {"r²SCAN+rVV10": 0.03, "HSE06-D3(BJ)": 0.09, "rev-vdW-DF2": 0.06, "RPBE": 0.53, "ωB97M-V": 0.09}, "agreement": "The slab's 4 methods with dispersion agree on the sign, and span 0.06 eV.", "zero_point_term_to_add_eV": {"r²SCAN+rVV10": 0.07}}, {"quantity": "desorption energy of what leaves", "definition": "The energy of the products apart less that of the path's end. It includes the surface's relaxation afterwards, and no barrier to it was searched for.", "eV": {"r²SCAN+rVV10": -0.43, "HSE06-D3(BJ)": -0.42, "rev-vdW-DF2": -0.42, "RPBE": -0.99, "ωB97M-V": -0.52}, "agreement": "The slab's 4 methods with dispersion agree on the sign, and span 0.10 eV, or 23% of r²SCAN+rVV10's value. RPBE, without dispersion, has the same sign as r²SCAN+rVV10.", "zero_point_term_to_add_eV": {"r²SCAN+rVV10": -0.07}}], "rate_constants": {"about": "log₁₀ of rates in s⁻¹ over one saddle at one site, by harmonic transition-state theory. Each takes its method's energies, and r²SCAN+rVV10's quantum vibrations of the atoms that the zero-point terms cover, with those under 50 cm⁻¹ raised to that. The spread is that of the methods with dispersion. It isn't the whole error, since tunnelling, other paths, anharmonic motion and the other atoms' entropy are left out. None is given where a barrier is too low for the theory, or from a molecule that the method binds by under 3kT. They haven't been checked against measurements, and aren't rates of growth or etching.", "tables": [{"of": "From the gas over saddle 2. It's for a free site and an ideal gas at 1 Torr, and holds while adsorbed molecules mostly desorb again. None is given where they would mostly fill the site.", "rates": [{"celsius": 25, "log10_per_second": {"r²SCAN+rVV10": 0.7, "HSE06-D3(BJ)": 0.0, "rev-vdW-DF2": 0.4, "RPBE": -8.3, "ωB97M-V": -0.7}, "spread_in_decades": 1.4}, {"celsius": 250, "log10_per_second": {"r²SCAN+rVV10": 1.3, "HSE06-D3(BJ)": 0.9, "rev-vdW-DF2": 1.1, "RPBE": -3.8, "ωB97M-V": 0.5}, "spread_in_decades": 0.8}, {"celsius": 600, "log10_per_second": {"r²SCAN+rVV10": 1.7, "HSE06-D3(BJ)": 1.5, "rev-vdW-DF2": 1.6, "RPBE": -1.3, "ωB97M-V": 1.2}, "spread_in_decades": 0.5}]}, {"of": "From the path's start over saddle 2. The molecule can desorb instead, so this doesn't rank gases by how readily they react.", "rates": [{"celsius": 25, "log10_per_second": {"r²SCAN+rVV10": 4.4, "HSE06-D3(BJ)": 3.8, "rev-vdW-DF2": 4.8, "RPBE": null, "ωB97M-V": 3.6}, "spread_in_decades": 1.2}, {"celsius": 250, "log10_per_second": {"r²SCAN+rVV10": 7.6, "HSE06-D3(BJ)": 7.2, "rev-vdW-DF2": 7.8, "RPBE": null, "ωB97M-V": 7.1}, "spread_in_decades": 0.7}, {"celsius": 600, "log10_per_second": {"r²SCAN+rVV10": 9.2, "HSE06-D3(BJ)": 9.0, "rev-vdW-DF2": 9.3, "RPBE": null, "ωB97M-V": 8.9}, "spread_in_decades": 0.4}]}]}, "notes": ["The search met a form of the surface 0.06 eV below the one that it began from, and energies count from the lower. A state that doesn't share that form may be too high by about as much."], "states": {"about": "All of these are r²SCAN+rVV10's, unless a key names another method. An atom's number is its place in the cell, and a bonded neighbour is any atom within about 1.3 times the sum of the covalent radii, which at a saddle can be a mere contact. Energies count from the surface before the step, with any arriving gas far away. An imaginary wavenumber is from DFT's curvature along a direction that the optimiser's model gave, so its size is a lower limit. Stiff vibrations are the harmonic ones above 1300 cm⁻¹, of the atoms around the reacting bonds alone. A slab's gap and edges are those of the whole thin slab at its k-points, surface states and underside included, so they aren't the material's own. Those points omit Γ, so they can overstate even the slab's gap, and serve only to compare states. Where a molecule has no bound empty level, its LUMO is a state of its box. The dipole is the whole cell's, and is positive where its positive end is on top.", "in_order": [{"state": "the surface before the step", "is": "a minimum", "lengths_Å": {"S63–Zn50": 2.27}, "stiff_vibrations_per_cm": [2568, 2579, 2582, 2662], "bonded_neighbours_Å": {"Zn49": "S61 2.28, S56 2.29, S43 2.33, S60 2.46", "Zn50": "S63 2.27, S59 2.29, S44 2.34, S55 2.46", "S63": "H64 1.35, Zn50 2.27"}, "bader_charges_e": {"Zn49": 0.95, "Zn50": 0.95, "S63": -0.52}, "gap_eV": {"r²SCAN+rVV10": 3.69, "HSE06-D3(BJ)": 4.39}, "band_edges_from_the_vacuum_eV": {"r²SCAN+rVV10": {"highest_filled": -5.94, "lowest_empty": -2.25}, "HSE06-D3(BJ)": {"highest_filled": -6.4, "lowest_empty": -2.01}}, "dipole_e_Å": 0.39}, {"state": "the arriving gas", "is": "a molecule of HCl", "lengths_Å": {"Cl79–H80": 1.28}, "stiff_vibrations_per_cm": [2972], "bonded_neighbours_Å": {"Cl79": "H80 1.28", "H80": "Cl79 1.28"}, "bader_charges_e": {"Cl79": -0.29, "H80": 0.29}, "homo_lumo_gap_eV": {"r²SCAN+rVV10": 7.77, "HSE06-D3(BJ)": 8.29}}, {"state": "the path's start", "is": "a minimum", "lengths_Å": {"Zn49–Cl79": 4.47, "S63–H80": 2.04, "Cl79–H80": 1.35, "S63–Zn50": 2.31}, "stiff_vibrations_per_cm": [2082, 2541, 2591, 2636, 2659], "bonded_neighbours_Å": {"Zn49": "S61 2.28, S56 2.29, S43 2.33, S60 2.45", "Zn50": "S59 2.26, S63 2.31, S44 2.34, S55 2.46", "S63": "H64 1.35, Zn50 2.31", "Cl79": "H80 1.35", "H80": "Cl79 1.35"}, "bader_charges_e": {"Zn49": 0.95, "Zn50": 0.95, "S63": -0.53, "Cl79": -0.44, "H80": 0.34, "sum over the atoms from the gas": -0.1}, "gap_eV": {"r²SCAN+rVV10": 3.69, "HSE06-D3(BJ)": 4.39}, "dipole_e_Å": 0.31}, {"state": "saddle 1", "is": "a saddle", "energy_eV": -0.33, "lengths_Å": {"Zn49–Cl79": 4.31, "S63–H80": 1.66, "Cl79–H80": 1.53, "S63–Zn50": 2.34}, "angles_deg": {"H80–Cl79–Zn49": 78, "Cl79–H80–S63": 174, "Zn50–S63–H80": 125}, "imaginary_wavenumber_per_cm": 92, "stiff_vibrations_per_cm": [2494, 2542, 2591, 2657], "bonded_neighbours_Å": {"Zn49": "S61 2.28, S56 2.30, S43 2.33, S60 2.43", "Zn50": "S59 2.25, S44 2.33, S63 2.34, S55 2.45", "S63": "H64 1.36, H80 1.66, Zn50 2.34", "Cl79": "H80 1.53", "H80": "Cl79 1.53, S63 1.66"}, "bader_charges_e": {"Zn49": 0.95, "Zn50": 0.95, "S63": -0.45, "Cl79": -0.57, "H80": 0.34}, "gap_eV": {"r²SCAN+rVV10": 3.69, "HSE06-D3(BJ)": 4.4}, "dipole_e_Å": 0.26}, {"state": "intermediate 1", "is": "a minimum", "energy_eV": -0.36, "lengths_Å": {"Zn49–Cl79": 4.24, "S63–H80": 1.43, "Cl79–H80": 1.88, "S63–Zn50": 2.39}, "stiff_vibrations_per_cm": [1715, 2256, 2406, 2573, 2657], "bonded_neighbours_Å": {"Zn49": "S61 2.28, S56 2.31, S43 2.33, S60 2.41", "Zn50": "S59 2.23, S44 2.30, S63 2.39, S55 2.43", "S63": "H64 1.36, H80 1.43, Zn50 2.39", "Cl79": "none", "H80": "S63 1.43"}, "bader_charges_e": {"Zn49": 0.95, "Zn50": 0.95, "S63": -0.29, "Cl79": -0.65, "H80": 0.24}, "gap_eV": {"r²SCAN+rVV10": 3.69, "HSE06-D3(BJ)": 4.39}, "dipole_e_Å": 0.22}, {"state": "saddle 2", "is": "a saddle", "energy_eV": 0.06, "lengths_Å": {"Zn49–Cl79": 2.67, "S63–H80": 1.42, "Cl79–H80": 1.95, "S63–Zn50": 2.41}, "angles_deg": {"H80–Cl79–Zn49": 95, "Cl79–H80–S63": 161, "Zn50–S63–H80": 117}, "imaginary_wavenumber_per_cm": 64, "stiff_vibrations_per_cm": [1888, 2375, 2483, 2668, 2669], "bonded_neighbours_Å": {"Zn49": "S61 2.27, S56 2.31, S60 2.42, Cl79 2.67", "Zn50": "S59 2.24, S44 2.30, S63 2.41, S55 2.41", "S63": "H64 1.37, H80 1.42, Zn50 2.41", "Cl79": "Zn49 2.67", "H80": "S63 1.42"}, "bader_charges_e": {"Zn49": 1.01, "Zn50": 0.95, "S63": -0.27, "Cl79": -0.69, "H80": 0.2}, "gap_eV": {"r²SCAN+rVV10": 3.66, "HSE06-D3(BJ)": 4.36}, "dipole_e_Å": 0.38, "other_bonds_since_the_reactants": "S43–Zn49 parted"}, {"state": "the path's end", "is": "a minimum", "energy_eV": 0.03, "lengths_Å": {"Zn49–Cl79": 2.38, "S63–H80": 1.39, "Cl79–H80": 2.05, "S63–Zn50": 2.42}, "stiff_vibrations_per_cm": [2135, 2370, 2485, 2670, 2681], "bonded_neighbours_Å": {"Zn49": "S61 2.28, S56 2.32, S60 2.46, Cl79 2.38", "Zn50": "S59 2.23, S44 2.30, S55 2.40, S63 2.42", "S63": "H64 1.37, H80 1.39, Zn50 2.42", "Cl79": "Zn49 2.38", "H80": "S63 1.39"}, "bader_charges_e": {"Zn49": 1.02, "Zn50": 0.95, "S63": -0.22, "Cl79": -0.68, "H80": 0.17}, "gap_eV": {"r²SCAN+rVV10": 3.65, "HSE06-D3(BJ)": 4.35}, "dipole_e_Å": 0.48, "other_bonds_since_the_reactants": "S43–Zn49 parted"}, {"state": "the surface after the step", "is": "a minimum", "lengths_Å": {"Zn49–Cl79": 4.48}, "stiff_vibrations_per_cm": [2570, 2600, 2663], "bonded_neighbours_Å": {"Zn49": "S61 2.28, S56 2.29, S43 2.34, S60 2.45", "Zn50": "Cl79 2.25, S59 2.27, S44 2.32, S55 2.42", "Cl79": "Zn50 2.25"}, "bader_charges_e": {"Zn49": 0.95, "Zn50": 1.02, "Cl79": -0.67}, "gap_eV": {"r²SCAN+rVV10": 3.69, "HSE06-D3(BJ)": 4.39}, "band_edges_from_the_vacuum_eV": {"r²SCAN+rVV10": {"highest_filled": -5.93, "lowest_empty": -2.24}, "HSE06-D3(BJ)": {"highest_filled": -6.39, "lowest_empty": -2.0}}, "dipole_e_Å": 0.4, "other_bonds_since_the_reactants": "Zn50–Cl79 formed"}, {"state": "the leaving gas", "is": "a molecule of H₂S", "lengths_Å": {"S63–H80": 1.34}, "stiff_vibrations_per_cm": [2704, 2717], "bonded_neighbours_Å": {"S63": "H80 1.34, H64 1.34", "H80": "S63 1.34"}, "bader_charges_e": {"S63": 0.05, "H80": -0.03}, "homo_lumo_gap_eV": {"r²SCAN+rVV10": 6.18, "HSE06-D3(BJ)": 6.45}}]}, "structures": {"about": "Positions in Å of the reacting groups and the atoms that hold them, with the vacuum along +z. The minima and saddles are r²SCAN+rVV10's. The slab is periodic in its plane, so two bonded atoms may be printed a cell apart.", "the path's start": "S43 3.78 1.34 11.84; S44 3.80 -4.05 11.86; Zn49 4.02 0.10 13.80; Zn50 3.52 -5.33 13.79; S55 5.62 -6.59 13.56; S56 5.74 -1.42 13.82; S59 1.84 -6.85 13.87; S60 1.98 -1.23 13.55; S61 3.91 1.45 15.63; S63 3.76 -4.09 15.72; H64 4.39 -3.05 15.12; Cl79 2.18 -1.67 17.47; H80 2.77 -2.70 16.83", "saddle 1": "S43 3.78 1.34 11.84; S44 3.80 -4.05 11.86; Zn49 4.00 0.09 13.80; Zn50 3.53 -5.36 13.76; S55 5.64 -6.60 13.56; S56 5.73 -1.43 13.82; S59 1.85 -6.85 13.89; S60 1.97 -1.23 13.53; S61 3.91 1.44 15.63; S63 3.96 -4.18 15.74; H64 4.58 -3.14 15.11; Cl79 2.09 -1.97 17.07; H80 2.92 -3.09 16.43", "saddle 2": "S43 3.79 1.24 12.00; S44 3.80 -4.03 11.83; Zn49 3.91 -0.27 14.47; Zn50 3.60 -5.42 13.65; S55 5.71 -6.57 13.55; S56 5.76 -1.53 13.91; S59 1.87 -6.82 13.84; S60 1.93 -1.23 13.46; S61 4.16 1.68 15.61; S63 4.18 -4.31 15.71; H64 4.94 -3.40 15.05; Cl79 2.81 -1.43 16.61; H80 3.36 -3.23 16.11", "the path's end": "S43 3.78 1.24 11.99; S44 3.80 -4.03 11.84; Zn49 3.92 -0.49 14.80; Zn50 3.61 -5.46 13.62; S55 5.72 -6.60 13.53; S56 5.78 -1.58 13.96; S59 1.86 -6.83 13.83; S60 1.96 -1.24 13.52; S61 4.17 1.63 15.59; S63 4.23 -4.42 15.72; H64 4.98 -3.48 15.07; Cl79 2.91 -1.49 16.71; H80 3.40 -3.40 16.16"}, "notes_on_the_results": {"doubts": ["Its whole H₂S molecules would probably leave at the temperatures of deposition.", "What leaves is still bonded at the path's end (Zn50–S63), yet its leaving costs little or nothing. The surface's rearrangement afterwards probably hides that cost, so the desorption energy and the largest rise may be far too low."]}, "run_times": ["search for the step's paths with the learned potential PET-MAD and D3(BJ) (80 atoms): 1,984 s on 16 vCPUs (AMD EPYC).", "starts for a second search with the learned potential PET-MAD and D3(BJ) (80 atoms): 217 s on 8 vCPUs (AMD EPYC).", "searches for saddles and their ends with a learned potential, and not DFT (80 atoms): 71 s on one shared H100.", "single points on a second search's paths with the learned potential PET-MAD and D3(BJ) (80 atoms): 131 s on 4 vCPUs (Intel Xeon).", "r²SCAN+rVV10 relaxation, with the learned potential PET-MAD choosing the steps, 12 runs (77 to 80 atoms): 42 to 673 s each on 16 vCPUs (AMD EPYC, Intel Xeon).", "r²SCAN+rVV10 single point, with a search for lower electronic states, 17 runs (77 to 80 atoms): 67 to 306 s each on 16 vCPUs (AMD EPYC, Intel Xeon).", "r²SCAN+rVV10 relaxation of a molecule in the DFT code, with the learned potential PET-MAD choosing the steps, 2 runs (2 to 3 atoms): 11 to 20 s each on 8 vCPUs (AMD EPYC).", "r²SCAN+rVV10 single point of a molecule in the DFT code, with a search for lower electronic states, 2 runs (2 to 3 atoms): 14 to 39 s each on 8 vCPUs (AMD EPYC, AMD EPYC 9755).", "r²SCAN+rVV10 search for saddles and their ends in the DFT code, with the learned potential PET-MAD choosing the steps (80 atoms): 1,835 s on 16 vCPUs (Intel Xeon).", "search for the lowest product with the learned potential PET-MAD and D3(BJ) (80 atoms): 222 s on 16 vCPUs (AMD EPYC).", "first guesses at the step's saddles with the learned potential PET-MAD and D3(BJ) (80 atoms): 186 s on 16 vCPUs (AMD EPYC).", "relaxations with a learned potential, and not DFT (77 atoms): 22 s on one shared H100.", "checks of the proposed structures with the learned potential PET-MAD and D3(BJ) (80 atoms): 31 s on 8 vCPUs (AMD EPYC).", "relaxations with the learned potential PET-MAD and D3(BJ) (77 atoms): 33 s on 8 vCPUs (AMD EPYC).", "rev-vdW-DF2 single point, with a search for lower electronic states, 3 runs (77 to 80 atoms): 101 to 236 s each on 16 vCPUs (AMD EPYC 9755, Intel Xeon).", "RPBE single point, with a search for lower electronic states, 3 runs (77 to 80 atoms): 46 to 69 s each on 16 vCPUs (AMD EPYC, Intel Xeon).", "HSE06-D3(BJ) single point, with a search for lower electronic states, 2 runs (77 to 78 atoms): 477 to 1,292 s each on 16 vCPUs (AMD EPYC, Intel Xeon).", "ωB97M-V single point, with a search for lower electronic states (77 atoms): 2,416 s on 16 vCPUs (AMD EPYC).", "rev-vdW-DF2 single point of a molecule in the DFT code, with a search for lower electronic states, 2 runs (2 to 3 atoms): 8 to 14 s each on 8 vCPUs (AMD EPYC, AMD EPYC 9755).", "RPBE single point of a molecule in the DFT code, with a search for lower electronic states, 2 runs (2 to 3 atoms): 5 to 9 s each on 8 vCPUs (AMD EPYC, AMD EPYC 9755).", "HSE06-D3(BJ) single point of a molecule in the DFT code, with a search for lower electronic states, 2 runs (2 to 3 atoms): 11 to 12 s each on 8 vCPUs (AMD EPYC).", "ωB97M-V single point of a molecule in the DFT code, with a search for lower electronic states, 2 runs (2 to 3 atoms): 29 to 47 s each on 8 vCPUs (AMD EPYC, AMD EPYC 9755).", "ωB97M-V single point, with a search for lower electronic states, 2 runs (78 to 80 atoms): 44 to 46 s each on one H100.", "rev-vdW-DF2 single points on 5 structures in the DFT code, with a search for lower electronic states (80 atoms): 581 s on 16 vCPUs (Intel Xeon).", "RPBE single points on 5 structures in the DFT code, with a search for lower electronic states (80 atoms): 898 s on 16 vCPUs (Intel Xeon).", "HSE06-D3(BJ) single points on 5 structures in the DFT code, with a search for lower electronic states (80 atoms): 92 s on one H100.", "ωB97M-V single points on 5 structures in the DFT code, with a search for lower electronic states (80 atoms): 17,000 s on 16 vCPUs (Intel Xeon).", "r²SCAN+rVV10 force constants by finite differences in the DFT code, 7 runs (77 to 80 atoms): 1,021 to 2,138 s each on 16 vCPUs (AMD EPYC, AMD EPYC 9755, Intel Xeon).", "r²SCAN+rVV10 force constants by finite differences in the DFT code, 2 runs (2 to 3 atoms): 21 to 54 s each on 8 vCPUs (AMD EPYC, AMD EPYC 9755).", "HSE06-D3(BJ) single point, with a search for lower electronic states (80 atoms): 20 s on one H100."]}